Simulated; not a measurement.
{"formula": "KLu(C2O4)2·4H2O", "space_group": "I4_1/a", "property": "orbital make-up of the electronic states", "method": {"name": "r²SCAN+rVV10, with Löwdin's projections of the states", "program": "our DFT code", "known_error": "In our tests on 61 crystals, our DFT code and VASP agreed within 0.05 eV on a centre and 1 point on a share nine times in ten, but another choice of orbitals often changes a share by 10 to 60% of itself, and typically moves a centre by 0.1 eV, or by 0.3 for an early metal's d and 0.7 for a metal's p."}, "notes": ["Our DFT code projects the states on free atoms' orbitals, made orthogonal by Löwdin's method, and our own script averages over energy, so counts and shares are approximate.", "A shell's centre is the mean energy of the middle 80% of its filled states, over all its element's atoms, and its marks are the means around their 10% and 90% points. Its count includes its share of the bonds, so a formally empty shell has one too.", "Energies are from the valence-band top, and states are counted down to −12 eV, or −17 for K 3p. A shell may have gaps between its marks, so its centre is a mean and needn't be a level. Weight in a distant band can pull a mark far out, and the centre too.", "The shares of the highest filled and the lowest empty state are means over any states that are degenerate with them. Those within 0.3 eV can differ, since a flatter band nearby can outweigh that state.", "The rest of the states lies in shells that aren't named, such as most elements' outer s, or in no orbital, as between the atoms. Most metals' empty p shells aren't projected on, so their neighbours' counts and shares take in part of that weight.", "The d shell of Lu is wide enough to take in part of the neighbours' states, so its weight in the filled states can be too high.", "r²SCAN puts Lu's filled 4f levels too high, so their centre is too shallow.", "These states are calculated without spin–orbit coupling, which would split Lu 4f.", "The remaining notes are on the crystal's structure and ground state.", "The gap in r²SCAN+rVV10 is typically 20 to 30% too narrow, by our tests."], "caution": "Some of these results are doubtful; see the notes after them.", "values": {"filled_shells": {"K 3p": {"electrons_per_atom": 6.0, "centre_eV": -10.14, "lower_mark_eV": -10.4, "upper_mark_eV": -10.0}, "Lu 5d": {"electrons_per_atom": 1.2, "centre_eV": -4.04, "lower_mark_eV": -7.3, "upper_mark_eV": -0.8}, "Lu 4f": {"electrons_per_atom": 14.0, "centre_eV": -1.63, "lower_mark_eV": -1.9, "upper_mark_eV": -1.2}, "H 1s": {"electrons_per_atom": 0.4, "centre_eV": -6.05, "lower_mark_eV": -6.9, "upper_mark_eV": -3.1}, "C 2p": {"electrons_per_atom": 1.9, "centre_eV": -6.2, "lower_mark_eV": -10.5, "upper_mark_eV": -2.5}, "O 2p": {"electrons_per_atom": 4.8, "centre_eV": -3.0, "lower_mark_eV": -6.8, "upper_mark_eV": -0.5}}, "shares_within_0.3_eV_of_the_valence_band_top_percent": {"O 2p": 80, "C 2p": 9, "Lu 4f": 2, "Lu 5d": 1, "the rest": 8}, "shares_within_0.3_eV_of_the_conduction_band_bottom_percent": {"C 2p": 48, "O 2p": 45, "Lu 5d": 4, "the rest": 3}, "shares_of_the_highest_filled_state_percent": {"O 2p": 80, "C 2p": 9, "Lu 4f": 2, "the rest": 8}, "shares_of_the_lowest_empty_state_percent": {"C 2p": 51, "O 2p": 37, "Lu 5d": 10, "the rest": 2}}, "structure": {"origin_choice": 2, "cell": {"a": 11.264, "c": 8.66}, "sites": [["K", "4a", 0, 0.25, 0.125], ["Lu", "4b", 0, 0.25, 0.625], ["H", "16f", 0.0912, 0.006, 0.8632], ["H", "16f", 0.1684, 0.4991, -0.0125], ["C", "16f", 0.0041, 0.4763, 0.4172], ["O", "16f", 0.004, 0.053, 0.6887], ["O", "16f", 0.0107, 0.3665, 0.4022], ["O", "16f", 0.1478, 0.4561, 0.0822]], "relaxed_in": "r²SCAN+rVV10", "starting_structure": "a measured one from the Crystallography Open Database"}, "ground_state": {"method": "r²SCAN+rVV10", "program": "our DFT code", "energy_above_hull_meV_per_atom": 31, "magnetic_order": "none"}, "notes_on_the_results": {"notes": ["What a shell has below the lowest energy that is counted, as in the 2s bands of N, O and F, is left out, so its count can be short. That limit may run through a band here, so the marks and centres of C 2p may depend on it.", "The highest energy at which K 3p holds most of the states is −9.86 eV, and the next band begins 2.25 eV above that."]}, "run_times": {"this_property": ["Our DFT code, r²SCAN+rVV10 single point with density of states (52 atoms, 4×4×4 k-mesh, 8×8×8 k-mesh for the density of states): 84 s on 16 vCPUs (AMD EPYC)."]}}